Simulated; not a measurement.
{"formula": "BaO", "space_group": "P6_3/mmc", "property": "point defect", "of": {"defect": "Cl on O's site"}, "method": {"name": "HSE06 supercell at one k-point, with the atoms held where r²SCAN left them after a search in PBEsol, and corrected for its size", "program": "VASP 6.6.1, with our DFT code for the band gap and the permittivities, and pydefect 0.10.1 for the correction", "known_error": "Twenty donors' levels were 0.13 eV from measured ones on average, but the eight deeper than 0.1 eV were 0.3 off and the worst 1.2."}, "notes": ["Charges from +1 to −1 were calculated, in a supercell of 48 atoms whose images lie 10.1 Å apart. There, at one mean-value k-point, away from Γ, VASP relaxed eight defect structures with PBEsol, and then, with r²SCAN, the best at each charge that the defect held. A relaxation stops, often at its first step in the second functional, once it is predicted to gain under 4 meV more in the first or 8 meV in the second, and that gain is counted. One that runs out of steps may have up to 50 meV left. The size correction (after Kumagai and Oba) uses a static permittivity of 16 to 38 by axis.", "A DX centre isn't ruled out, since the search has missed that deep state of charge −1 in other such donors. Only the nearest neighbours are listed, so longer bonds may be left out.", "The remaining notes are on the crystal's structure and ground state.", "A real form can lie above another if it is made at high pressure or temperature. DFT can also misrank two forms, as r²SCAN puts rutile above anatase, and hcp Co above bcc.", "The gap in r²SCAN is typically 20 to 30% too narrow, by our tests."], "caution": "Some of these results are doubtful; see the notes after them.", "structure": {"cell": {"a": 3.787, "c": 6.616}, "sites": [["Ba", "2c", "1/3", "2/3", 0.25], ["O", "2a", 0, 0, 0]], "relaxed_in": "r²SCAN", "starting_structure": "a calculated one from the Materials Project"}, "values": {"host_band_gap_eV": 3.81, "stable_charges": [1, 0], "further_charges_may_be_stable": true, "transition_levels": [{"charges": "+1/0", "above_valence_band_eV": 3.79, "below_conduction_band_eV": 0.02, "kind": "shallow donor"}]}, "ground_state": {"method": "r²SCAN", "program": "our DFT code", "energy_above_hull_meV_per_atom": 15, "magnetic_order": "none"}, "notes_on_the_results": {"notes": ["VASP then ran HSE06 on two of the defect's structures and on the perfect cell, with the atoms held. Those are the states that were stable in r²SCAN or might become so, and the hybrid hasn't tested any other charge. The valence-band top is the perfect cell's highest level, moved by r²SCAN's step from its k-point to the true top, and the gap of 3.8 eV is HSE06's by our DFT code.", "As the Fermi level rises through the gap, the defect's charge goes from +1 to 0. (+1/0) is shallow: no deeper state of its electron was found, and a hydrogen-like model with a calculated band mass of 0.53 free-electron masses binds it by roughly 0.016 eV. No negative state was found to be stable in the gap.", "Counting from the valence-band top, the study from r²SCAN's energies, in the same gap, has (+1/0) shallow, about 0.016 eV from the conduction-band bottom by a hydrogen-like model.", "At a charge of +1, it has 6 Ba at 2.98 Å and 2 O at 3.25 Å, where O had 6 Ba at 2.74 Å and 2 O at 3.31 Å.", "In HSE06 some of the charge is in a band at a charge of 0, so that state is left out.", "These further numbers aren't settled. A state at a charge of 0 isn't counted, since some of the charge is in a band. If it is counted, then by HSE06's own states, at +1 and 0, (+1/0) lies 0.07 eV below the conduction-band bottom. The energy of so spread an electron depends on the cell. At its one k-point, the perfect crystal's lowest empty level lies 0.25 eV above the conduction-band bottom, and the electron gains up to 0.13 eV by exchange with itself.", "A shallow level's depth isn't the hybrid's own, since the model takes its mass and permittivity from the study in r²SCAN. HSE06 often makes so wide a gap too narrow, by a few tenths of an eV or, in the widest, by over 2 eV, so levels may lie further from one edge or both than is given, and one just inside the true gap may be missed.", "The remaining notes are on the crystal's structure and ground state.", "The crystal lies 15 meV per atom above another structure of this formula, a measured one (COD 9008599) in space group Fm-3m."]}, "run_times": {"this_property": ["Our DFT code, r²SCAN single point (4 atoms, 144 k-points): 4 s on 4 vCPUs (Intel Xeon).", "Our DFT code, HSE06 single point with band energies (4 atoms, 144 k-points, bands at 1 k-point): 7 s on 16 vCPUs (AMD EPYC).", "Our DFT code, r²SCAN single point with band energies (4 atoms, 320 k-points, bands at 4 k-points): 7 s on 4 vCPUs (Intel Xeon Platinum 8259CL).", "Our DFT code, r²SCAN DFPT Γ-point phonons, permittivity and Born charges with their ground state (4 atoms, 196 k-points, 196-point k-mesh for the density and further k-points of its own for the field's response): 15 s on 4 vCPUs (Intel Xeon 6975P-C).", "pydefect, finite-size charge corrections, 8 runs: 2 to 3 s each on 4 vCPUs (AMD EPYC), summing to 17 s.", "Its runs, timed or not, include those on the perfect crystal, and the semilocal search for the defect's structures."]}}